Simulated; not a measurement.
{"formula": "Zn3GaB6PO12", "space_group": "R3m", "property": "Seebeck coefficient against doping and temperature", "of": {"carriers": "electrons"}, "method": {"name": "Boltzmann equation at a constant relaxation time, on r²SCAN's bands with spin–orbit coupling", "program": "The DFT code and BoltzTraP2 26.3.1", "known_error": "In our only tests with gaps over 1 eV in r²SCAN, on three oxides and TiCoSb, whose gaps reach 2.2 eV, it fell short of all 14 measured coefficients, typically by a third."}, "notes": ["BoltzTraP2 interpolated the bands from 166 k-points that symmetry leaves distinct, and misses further points near the edges by about 1 meV.", "Each mass is that of one parabolic band with as many electrons and the same conductivity or Seebeck coefficient.", "The values without an axis are for grains of all orientations side by side.", "While one sign of carrier conducts, the coefficient depends on how the relaxation time changes with energy, and not on its length. The second set of values has scattering in proportion to the density of states, which in doped crystals missed measurements by more, nearly always falling short, and sometimes had the wrong sign.", "Doping only moves the Fermi level in the static crystal's bands, which is crude at 10²¹ per cm³. Phonon drag and polarons are left out, and whether the crystal can be so doped or so heated isn't calculated.", "The remaining notes are on the crystal's structure and ground state.", "The gap in r²SCAN is typically 20 to 30% too narrow, by our tests."], "caution": "Some of these results are doubtful; see the notes after them.", "values": {"net_doping_per_cm3": [1e+18, 1e+19, 1e+20, 1e+21], "seebeck_coefficient_microvolt_per_K": {"300 K": [-425, -233, -82, -35], "600 K": [-521, -325, -149, -66], "900 K": [-589, -392, -208, -92]}, "seebeck_coefficient_with_scattering_by_density_of_states_microvolt_per_K": {"300 K": [-369, -182, -43, 42], "600 K": [-458, -263, -88, 28], "900 K": [-513, -316, -130, 4]}, "seebeck_coefficient_by_axis_microvolt_per_K": {"a": {"300 K": [-421, -229, -76, 10], "600 K": [-510, -313, -133, 0], "900 K": [-561, -364, -174, -16]}, "c": {"300 K": [-429, -237, -88, -54], "600 K": [-534, -338, -166, -93], "900 K": [-614, -418, -237, -121]}}, "conductivity_over_relaxation_time_1e18_per_ohm_m_s": {"300 K": [0.046, 0.46, 4.1, 21], "600 K": [0.041, 0.41, 3.7, 20], "900 K": [0.034, 0.34, 3.1, 18]}, "conductivity_over_relaxation_time_by_axis_1e18_per_ohm_m_s": {"a": {"300 K": [0.038, 0.38, 3.2, 9.7], "600 K": [0.033, 0.32, 2.8, 8.8], "900 K": [0.025, 0.24, 2.1, 7.6]}, "c": {"300 K": [0.062, 0.62, 5.9, 44], "600 K": [0.059, 0.58, 5.6, 42], "900 K": [0.053, 0.53, 5.1, 40]}}, "fermi_level_above_the_conduction_band_bottom_eV": {"300 K": [-0.06, 0.0, 0.12, 0.38], "600 K": [-0.19, -0.06, 0.09, 0.35], "900 K": [-0.34, -0.16, 0.04, 0.33]}, "conductivity_mass_in_electron_masses": {"300 K": [0.61, 0.61, 0.68, 1.3], "600 K": [0.68, 0.69, 0.76, 1.4], "900 K": [0.82, 0.83, 0.91, 1.5]}, "seebeck_mass_in_electron_masses": {"300 K": [0.59, 0.59, 0.61, 1.2], "600 K": [0.62, 0.62, 0.65, 1.1], "900 K": [0.7, 0.7, 0.74, 1.1]}, "highest_power_factor_over_relaxation_time_1e10_W_per_m_K2_s": {"300 K": 3.1, "600 K": 8.6, "900 K": 16}, "doping_at_that_power_factor_per_cm3": {"300 K": 4e+19, "600 K": 1e+21, "900 K": 5e+20}, "seebeck_coefficient_at_that_power_factor_microvolt_per_K": {"300 K": -138, "600 K": -66, "900 K": -115}, "with_a_coefficient_of_at_least_100_microvolt_per_K": {"highest_power_factor_over_relaxation_time_1e10_W_per_m_K2_s": {"600 K": 8.3}, "doping_at_that_power_factor_per_cm3": {"600 K": 1e+20}, "seebeck_coefficient_at_that_power_factor_microvolt_per_K": {"600 K": -135}}, "gap_of_these_bands_eV": 4.8}, "structure": {"cell": {"a": 10.799, "c": 6.58}, "sites": [["Zn", "9b", 0.1115, 0.8885, 0], ["Ga", "3a", 0, 0, 0.4594], ["B", "18c", 0.0835, 0.4147, 0.2781], ["P", "3a", 0, 0, 0.1196], ["O", "9b", 0.0917, 0.9083, 0.5885], ["O", "9b", 0.1906, 0.8094, 0.1999], ["O", "18c", 0.0501, 0.3821, 0.494]], "relaxed_in": "r²SCAN", "starting_structure": "a calculated one from the Materials Project"}, "ground_state": {"method": "r²SCAN", "program": "dft", "energy_above_hull_meV_per_atom": 0, "magnetic_order": "none"}, "notes_on_the_results": {"notes": ["The bands have a gap of 4.80 eV, against a gap of 4.80 eV without spin–orbit coupling.", "Within 0.3 eV of their bottom, the conduction bands have minima at Γ (one valley).", "The highest power factor is sought among the dopings of 10¹⁷ to 10²¹ per cm³ that give the coefficient the carriers' own sign, and leave the Fermi level within 0.5 eV of the gap. At 600 K it is still rising at one of those limits. At 600 K its coefficient is under 100 μV/K in size, so the carriers' own conduction of heat would leave a poor thermoelectric."]}, "run_times": {"this_property": ["r²SCAN+SOC single point with band energies, 3 runs (23 atoms, 54 k-points): from 25 s (bands at 32 k-points) to 61 s (bands at 125 k-points) on 16 vCPUs (AMD EPYC), summing to 1.9 min.", "BoltzTraP2, band interpolation and Boltzmann transport (23 atoms, 14 bands, 166 irreducible k-points): 6 s on 4 vCPUs (Intel Xeon).", "BoltzTraP2, band interpolation and search for valleys (23 atoms, 14 bands, 166 irreducible k-points): 2 s on 4 vCPUs (Intel Xeon).", "Together these used 32 vCPU-minutes."]}}